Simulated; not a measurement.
{"formula": "ZrW14Mo", "space_group": "Cmmm", "property": "plasma frequency and Fermi velocity", "method": {"name": "r²SCAN", "program": "The DFT code and BoltzTraP2 26.3.1", "known_error": "In our tests on 28 metals, its plasma frequencies missed the measured ones by 13% in the median and were mostly too high, most of all in the magnets Fe and FeSn, at 1.7 and 2.6 times the measured."}, "notes": ["BoltzTraP2 interpolated the bands from 348 irreducible k-points. The sums over the Fermi surface are at 300 K, without spin–orbit coupling. The plasma frequency is Drude's, unscreened. All electrons are taken to have one mean free path λ, which isn't calculated. Correlations that make electrons heavier are left out."], "values": {"plasma_frequency_eV": 6.32, "rms_fermi_velocity_1e5_m_per_s": 8.23, "resistivity_times_mean_free_path_1e-16_ohm_m2": 10.9, "lowest_plasma_frequency_eV": 6.22, "highest_plasma_frequency_eV": 6.44, "resistivity_times_mean_free_path_along_best_axis_1e-16_ohm_m2": 10.4, "resistivity_times_mean_free_path_along_worst_axis_1e-16_ohm_m2": 11.7}, "structure": {"cell": {"a": 6.364, "b": 9.012, "c": 9.014}, "sites": [["Zr", "2a", 0, 0, 0], ["W", "2c", 0.5, 0, 0.5], ["W", "2d", 0, 0, 0.5], ["W", "4e", 0.25, 0.25, 0], ["W", "4f", 0.25, 0.25, 0.5], ["W", "8n", 0, 0.25, 0.2517], ["W", "8o", 0.2526, 0, 0.255], ["Mo", "2b", 0.5, 0, 0]], "relaxed_in": "r²SCAN", "starting_structure": "a calculated one from the Alexandria database"}, "ground_state": {"method": "r²SCAN", "program": "dft", "energy_above_hull_meV_per_atom": 47, "magnetic_order": "none"}, "notes_on_the_results": {"notes": ["The plasma frequency is 6.44 eV along a, 6.29 along b and 6.22 along c, with a root mean square of 6.32. On their own k-mesh, these sums have 0.36 states per eV and atom at the Fermi level.", "The resistivity times λ is 10.4 × 10⁻¹⁶ Ω m² along a, 10.7 along b and 11.7 along c, with a harmonic mean of 10.9."]}, "run_times": {"this_property": ["r²SCAN single point with band energies, 5 runs (16 atoms, 180 k-points): from 14 s (bands at 60 k-points) to 61 s (bands at 348 k-points) on 16 vCPUs (Intel Xeon), summing to 3.5 min.", "BoltzTraP2, band interpolation and Boltzmann transport, 3 runs (16 atoms, 15 bands): from 10 s (60 irreducible k-points) to 18 s (154 irreducible k-points) on 4 vCPUs (AMD EPYC), summing to 45 s.", "Together these used 59 vCPU-minutes."]}}